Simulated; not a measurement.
{"formula": "LuGaO3", "space_group": "P6_3cm", "property": "band gap", "method": {"name": "HSE06, without phonons or spin–orbit coupling, but for the values that name the coupling", "program": "dft"}, "notes": ["The change that spin–orbit coupling makes to the gap is from HSE06 made self-consistent with it."], "structure": {"cell": {"a": 5.933, "c": 11.615}, "sites": [["Lu", "2a", 0, 0, 0], ["Lu", "4b", "1/3", "2/3", 0.0426], ["Ga", "6c", 0.3342, 0, 0.2751], ["O", "2a", 0, 0, 0.2988], ["O", "4b", "1/3", "2/3", 0.2552], ["O", "6c", 0.3048, 0, 0.112], ["O", "6c", 0.3615, 0, 0.4369]], "relaxed_in": "r²SCAN", "starting_structure": "a calculated one from the Materials Project"}, "values": {"band_gap_eV": 4.62, "gap_type": "indirect, but nearly direct", "valence_top_at": "M", "conduction_bottom_at": "Γ", "least_direct_gap_eV": 4.64, "least_direct_gap_at": "Γ", "band_gap_with_spin_orbit_eV": 4.6, "least_direct_gap_with_spin_orbit_eV": 4.62}, "ground_state": {"method": "r²SCAN", "program": "dft", "energy_above_hull_meV_per_atom": 12, "band_gap_eV": 3.35, "magnetic_order": "none"}, "notes_on_the_results": {"on_the_method": {"known_error": "In our tests on crystals other than halides to which it gave 4 to 6 eV, HSE06 missed 14 measured band gaps by 0.4 eV on average, nearly always too narrow, and 28 edges of absorption by as much, either way."}}, "run_times": {"this_property": ["HSE06 single point with band energies, 2 runs (30 atoms): 36 s (18 k-points, bands at 3 k-points) and 79 s (32 k-points, bands at 2 k-points) on 16 vCPUs (AMD EPYC).", "r²SCAN+SOC single point with band energies (30 atoms, 32 k-points, with a search for the band edges over many further k-points): 42 s on 16 vCPUs (AMD EPYC).", "HSE06+SOC single point with band energies (30 atoms, 18 k-points, bands at 1 k-point): 7.5 min on 16 vCPUs (AMD EPYC).", "Together these used 2.7 vCPU-hours."]}}